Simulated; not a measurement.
{"fragment": "Ir(CH2CHCH2)3", "formula": "IrC9H15", "covered_by": "O*, 14 in the cell, or 7.7 a nm²", "face": "Ir(211)", "about": "Part of a network of reactions for the thermal atomic layer deposition of Ir on itself. The slab was cut from the crystal at rev-vdW-DF2's lattice (a = 3.859 Å), and is 8.5 Å thick, with its lowest 50% of atoms held. It has (111) terraces three atoms wide, between (100) steps. In rev-vdW-DF2's tests of this slab with Cl, CO and an adatom, a finer k-mesh than the energies' moved an energy of adsorption by up to 0.008 eV (0.4%), a wider cell (where the site was the same) by 0.009 eV (0.5%), and more held layers by 0.02 eV (1.2%), where the percentages are of those energies' mean size.", "method": "Plane-wave PAW DFT in our DFT code. rev-vdW-DF2 made the structures and vibrations, from starts that learned potentials proposed, and r²SCAN+rVV10, optB88-vdW and RPBE are single points on those structures. optB88-vdW is close kin to rev-vdW-DF2, so their agreement shows little. RPBE has no dispersion, so it binds large fragments too weakly, to the slab and to each other. A star marks what is adsorbed. Energies are electronic, with no zero-point energy unless they say so. PET-MAD ran with D3 dispersion. The slab is Ir120, with its lowest 60 atoms held, in a cell of 1.82 nm² by 27.5 Å, with a dipole correction. Its k-mesh is 2×2 shifted for structures and 2×2 shifted for energies, which are extrapolated from a Gaussian smearing of 0.2 eV. Each energy had a search for lower electronic states. rev-vdW-DF2's also tested for a magnet, and the other methods have spin only where it found one. In a bond or a structure the slab's atoms are marked (s) and the layer's (l), and z is from the slab's highest atom under the layer alone. Atoms count as bonded within 1.22 times the sum of their covalent radii plus 0.1 Å, and hollows of different stacking aren't told apart. Wavenumbers are with the slab held still, so by the reduced mass the stretch of a bond to one of its atoms is too low, by up to about half where that atom is much the lighter. The layer is held still too, so the stretch of a heavy atom's bond to one of its light atoms can be several times too low. The layer's copies are spectators, and whatever the equation names is added to them. Every structure has that same count, which stay whole on the slab but are arranged anew, and its energy is taken against the layer alone, as its own search arranged it, which needn't be the lowest way. What is added can squeeze the spectators into the rest of a small cell, which can cost more than on a wide face at this coverage. Only a metal atom that is added, bare or in a complex, may bond to spectators, and not if one of its ligands is their like. Any other bond to one counts as another species, and so as another step. Whether such a layer would form, or last at a process's temperature, isn't tested here.", "the_layer_alone_in_rev-vdW-DF2": {"copies_by_their_bonds": {"O to 2 Ir": 10, "O to 3 Ir": 4}}, "known_errors": ["Against 9 binding energies of H, O and small molecules on Ru, Rh and Ir, derived from measurements, the mean absolute error was 0.33 eV (29% of the mean size) in rev-vdW-DF2, 0.49 (43%) in r²SCAN+rVV10, 0.33 (29%) in optB88-vdW and 0.29 (25%) in RPBE. In rev-vdW-DF2, all of them were too strong. RPBE's error is mostly that of NH₃ and two alkanes, which it binds too weakly or not at all. In rev-vdW-DF2, 7 differences between them of over 0.2 eV (0.61 on average) were 25% off, and 100% had the right sign. So rev-vdW-DF2 missed our pass mark (0.2 eV and 25%, with differences under 50% off and 85% right in sign). Trends between faces are barely tested. No measured case had a halogen, a precursor or a large ligand, or was on Mo or a compound.", "In all 26 whole reactions that were checked against tabulated enthalpies (of metal halides, carbonyls and RuO₄), all four methods put the way from the gaseous precursor to the film too far uphill, by a mean 1.6 to 1.9 eV a molecule (47% to 57% of the mean size). Their spread doesn't show this error, and how it's shared among the steps is unknown.", "That check is of clean faces. Among spectators only two values were checked, water's binding among O on Ru and CO's barrier to burning among O on Rh (with 0.44 of a layer, against the measured 0.5), and the mean absolute error was 0.18 eV (20% of the mean size) in rev-vdW-DF2, 0.33 (37%) in r²SCAN+rVV10, 0.18 (21%) in optB88-vdW and 0.27 (30%) in RPBE. These are too few for a pass.", "A lower arrangement may exist. A fragment that is no step's reactant has seldom had such a start.", "Of 161 random states and tops on covered faces, a search twice as long from another seed found one lower by over 0.1 eV for 29 (18%), by 1.12 eV at most, and only a higher one for 25. It found one for 1 of the 2 that had none.", "In 14 random cases with no spin in the narrower cells, VASP's r²SCAN+rVV10 gave the saddles' heights over their two ends within 0.008 eV of this program's on average (1.0% of their mean size), and 0.04 eV at worst."], "search": "The learned potential PET-MAD relaxed 56 starts, and then 32 changes to the lowest. The starts brought the free molecule down onto the layer or into a hole in it, or took its poses from the clean face, so a lower form may lie behind a barrier. One more had DFT's state on the clean face, held while the spectators settled. Another learned potential relaxed the lowest again. DFT relaxed 5 of the proposed structures.", "reaction": "Ir(CH2CHCH2)3(g) → Ir(CH2CHCH2)3*", "its_energy_eV": {"covered": {"rev-vdW-DF2": -2.14, "r²SCAN+rVV10": -2.63, "optB88-vdW": -2.37, "RPBE": -0.1, "range": "2.53 eV, 140% of their mean size (0.49 eV without RPBE)", "signs": "agree"}, "clean": {"rev-vdW-DF2": -5.52, "r²SCAN+rVV10": -6.32, "optB88-vdW": -5.32, "RPBE": -2.86}}, "rise_from_the_clean_face_eV": {"rev-vdW-DF2": 3.37, "r²SCAN+rVV10": 3.68, "optB88-vdW": 2.95, "RPBE": 2.76, "range": "0.92 eV, 29% of their mean size (0.73 eV without RPBE)", "signs": "agree"}, "entrance": "PET-MAD pressed the molecule through the layer onto the slab and lifted it off in several ways, and DFT relaxed only the highest point of the lowest one or two, with the height of its centre held and springs that keep its bonds from stretching far, which can raise it. A point whose layer then moved by over 0.8 Å is passed over, so the easiest way in may be lower. It lay 3.6 Å from the slab, and at -0.29 eV against the free molecule in rev-vdW-DF2. So no clear barrier over the gas was seen, but the potential may hide one further in.", "in_rev-vdW-DF2": {"bonded": "C to 1 Ir; Ir to a spectator's O", "bonded_on_the_clean_face": "Ir to 5 Ir; C to 1 Ir (×4); C to 2 Ir; H to 1 Ir", "bonds_to_the_slab_Å": {"C10–Ir(s)": [2.17]}, "own_bonds_Å": {"Ir1–C2": 2.12, "Ir1–C5": 2.14, "C2–C5": 1.44, "Ir1–C7": 2.29, "C5–C7": 1.41, "Ir1–C13": 2.29, "C10–C13": 1.48, "Ir1–C15": 2.17, "C13–C15": 1.41, "Ir1–C18": 2.21, "Ir1–C21": 2.19, "C18–C21": 1.42, "Ir1–C23": 2.25, "C21–C23": 1.42}, "bader_charge_e": 0.8, "bader_charges_e": {"Ir1": 0.75, "C2": -0.08, "C5": -0.06, "C7": -0.07, "C10": -0.11, "C13": -0.06, "C15": -0.1, "C18": -0.1, "C21": -0.05, "C23": -0.1}, "work_function_eV": {"the_layer_alone": 6.82, "with_it": 5.12}, "wavenumbers_cm-1": "45 49 79 86 120 132 148 188 196 209 238 259 270 318 333 367 391 398 417 452 471 492 546 569 707 770 790 805 827 854 890 906 916 922 948 960 963 974 984 997 1000 1015 1021 1045 1103 1184 1195 1198 1213 1222 1242 1369 1381 1385 1394 1456 1457 1472 1479 1483 2956 3013 3019 3034 3038 3039 3042 3049 3053 3072 3096 3127 3129 3130 3163", "to_the_nearest_spectators_Å": ["Ir1–O(l) 2.24", "H25–O(l) 2.15", "H16–O(l) 2.25"], "structure_Å": "Ir1 0.00 0.00 3.33; C2 0.78 1.02 5.02; H3 1.24 0.41 5.80; H4 1.39 1.87 4.70; C5 -0.66 1.13 5.02; H6 -1.23 0.53 5.74; C7 -1.33 1.76 3.95; H8 -0.93 2.64 3.46; H9 -2.41 1.63 3.87; C10 2.17 -0.50 1.19; H11 1.24 -1.01 0.93; H12 2.89 -1.24 1.54; C13 1.94 0.53 2.23; H14 2.76 0.65 2.95; C15 0.97 1.55 2.16; H16 0.40 1.67 1.24; H17 1.13 2.48 2.71; C18 -1.35 -1.58 4.08; H19 -2.10 -1.32 4.83; H20 -1.74 -2.03 3.17; C21 -0.02 -1.85 4.50; H22 0.26 -1.71 5.55; C23 0.98 -2.02 3.51; H24 2.02 -2.05 3.82; H25 0.73 -2.54 2.58; Ir(s) 2.81 0.10 -0.79; O(l) -0.98 -0.59 1.41; O(l) -0.81 -3.39 1.36; O(l) -1.83 1.98 1.20"}, "notes": ["Ir(CH2CHCH2)3* is bound differently on the clean face (Ir to 5 Ir; C to 1 Ir (×4); C to 2 Ir; H to 1 Ir), so the two faces' values are of unlike states."], "run_times": ["a search for a fragment's layers with the learned potential PET-MAD (158 atoms): 4,424 s on 16 vCPUs (AMD EPYC).", "anneals by molecular dynamics, and relaxations with a learned potential, and not DFT (134 atoms): 85 s on one shared H100.", "relaxations with a learned potential, and not DFT, 2 runs (134 to 159 atoms): 1 to 2 s each on one shared H100.", "rev-vdW-DF2 relaxation of a slab in our DFT code, 9 runs (134 to 159 atoms): 183 to 2,084 s each on 16 vCPUs (AMD EPYC, Intel Xeon).", "rev-vdW-DF2 single point on a slab in our DFT code, with a search for lower electronic states, 7 runs (134 to 159 atoms): 111 to 7,763 s each on 16 vCPUs (AMD EPYC, Intel Xeon).", "a search for a fragment's poses with the learned potential PET-MAD (145 atoms): 1,991 s on 16 vCPUs (Intel Xeon).", "a search for a fragment's poses among spectators with the learned potential PET-MAD (159 atoms): 1,537 s on 16 vCPUs (AMD EPYC).", "a search for spectators' places around a held fragment with the learned potential PET-MAD (159 atoms): 219 s on 16 vCPUs (AMD EPYC).", "r²SCAN+rVV10 single point on a slab in our DFT code, with a search for lower electronic states, 4 runs (134 to 159 atoms): 394 to 823 s each on 16 vCPUs (AMD EPYC, Intel Xeon).", "optB88-vdW single point on a slab in our DFT code, with a search for lower electronic states, 4 runs (134 to 159 atoms): 99 to 351 s each on 16 vCPUs (AMD EPYC, Intel Xeon).", "RPBE single point on a slab in our DFT code, with a search for lower electronic states, 4 runs (134 to 159 atoms): 90 to 224 s each on 16 vCPUs (AMD EPYC, Intel Xeon).", "rev-vdW-DF2 force constants of an adsorbate by finite differences in our DFT code, 5 runs (159 atoms): 2,003 to 4,122 s each on 16 vCPUs (Intel Xeon).", "rev-vdW-DF2 relaxation with a molecule's height held in our DFT code, with the learned potential PET-MAD choosing the steps, 2 runs (159 atoms): 514 to 859 s each on 16 vCPUs (AMD EPYC)."]}